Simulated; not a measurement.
{"formula": "LaZnZr2N4", "space_group": "Cmcm", "property": "Bader charges", "method": {"name": "r²SCAN, with Bader's analysis of the density", "program": "our DFT code", "known_error": "In our tests on over 100 crystals, our DFT code's and VASP's mean charges of an element differed by 0.01 e in the median, and by about 0.3 e at most, in perchlorates, where our DFT code's match a calculation with all the electrons."}, "notes": ["Sites are numbered by element in the order of the structure's list, and are given only where an element's atoms differ by 0.05 e or more.", "A Bader charge is not an oxidation state: in a salt it's usually smaller, and in an alloy it also counts how the atoms share the space.", "Our own script averages the atoms' charges, and gives any maximum of the density on a bond between two like atoms of a non-metal or metalloid to those atoms.", "Electrons between the atoms, as in an electride, count as an atom's unless the density has a maximum there."], "values": {"mean_charges_e": {"La": 1.85, "Zn": 0.93, "Zr": 2.16, "N": -1.78}, "charges_of_unlike_sites_e": {"N1": -1.85, "N2": -1.71, "N3": -1.77}, "mean_basin_volumes_Å3": {"La": 18.1, "Zn": 9.3, "Zr": 11.6, "N": 13.6}}, "structure": {"cell": {"a": 3.345, "b": 11.13, "c": 11.267}, "sites": [["La", "4c", 0, 0.1063, 0.25], ["Zn", "4c", 0, 0.8383, 0.25], ["Zr", "8f", 0, 0.3708, 0.046], ["N", "4a", 0, 0, 0], ["N", "4c", 0, 0.4363, 0.25], ["N", "8f", 0, 0.2695, 0.6111]], "relaxed_in": "r²SCAN", "starting_structure": "a calculated one from the Alexandria database"}, "ground_state": {"method": "r²SCAN", "program": "our DFT code", "energy_above_hull_meV_per_atom": 30, "magnetic_order": "none"}, "run_times": {"this_property": ["Our DFT code, r²SCAN single point with Bader charges (16 atoms, 450 k-points): 12 s on 16 vCPUs (AMD EPYC)."]}}